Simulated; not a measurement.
{"title": "A matched pair for the selective deposition of Si: SiH₃Cl, with no inhibitor, on H-terminated Si(110) and on SiO₂", "precursor": "SiH₃Cl [chlorosilane]", "series": ["Selective deposition: SiH₃Cl [chlorosilane], with no inhibitor, on two surfaces. The first is each member in turn, and the second is amorphous SiO₂ with 4.1 OH per nm²", "Selective deposition: each precursor, with no inhibitor, on two surfaces. The first is Si(110), with one H on each top Si atom, and the second is amorphous SiO₂ with 4.1 OH per nm²"], "method": "Plane-wave PAW DFT, on periodic slabs. Learned potentials quenched any glass and proposed the poses and paths, and r²SCAN+rVV10 refined the lowest, so it gives the structures, bond lengths and charges. The other functionals' energies are single points on those structures, with hybrids only where the slab has a gap. A lower pose or path may exist, and only a few sorts of first reaction were searched.", "known_errors": "Such calculations failed our test of whether they predict a measured selectivity. A kinetic rule, which we fixed beforehand, turned their energies into a call of growth on one surface, on the other, or with no selectivity. It was right for 22 of 50 published cases (44%), where always saying “no selectivity” is right for 25. Of the 25 selective cases it got 6 and had 3 backwards, and it called 9 of the other 25 selective. Where all the functionals agreed it was right for 19 of 38. On 24 further cases it got 11, as does that same guess. This tests the slabs, the energies and that rule together, and says nothing of any one energy's accuracy. The simpler comparisons of rates that are given here weren't tested themselves, and neither they nor the methods' agreement should be read as a forecast of whether or where a film grows. Each surface is one small, ideal patch, which is taken to stay as it is. A rate is that of the most reactive site that was found, however scarce, so a face with few such sites can seem as reactive as one with many. Steps, grain boundaries, dirt, later reactions, the precursor's decomposition in the gas and the growth of nuclei are left out, so a ratio of first steps' rates isn't a film's selectivity. This method's transition states missed our check against measurements: r²SCAN+rVV10 put 18 of 19, mostly of small molecules on silicon and metals, lower against the gas than experiments do, and was off by 0.38 eV on average (76% of their mean size, or 3.7 decades in a rate at 250 °C), and rev-vdW-DF2 by 0.30 eV (59%). A second check judged r²SCAN+rVV10's mean errors by pass marks that we fixed beforehand. Its measurements are mostly of small molecules, and its desorptions mostly of weakly bound ones, near 200 K. The 55 free-energy barriers to desorption from metals were 22% off, mostly too high, which passes, but is no better than guessing one value for all (rev-vdW-DF2 was 30% off, mostly too low, and misses). Without Au and Ag r²SCAN+rVV10's error is 32%, which would miss. The 31 on bare oxides and graphite were 18% off, which passes (rev-vdW-DF2 was 29% off, and misses). The 20 prefactors of desorption were 1.5 decades off, mostly too high, which only just passes, but is no better than guessing one value for all. The 16 free-energy barriers to a first reaction on metals were 26% off, mostly too low, which misses (rev-vdW-DF2 was 26% off, mostly too low, and misses). The 14 free-energy barriers to a layer's decomposition on metals were 51% off, mostly too high, which misses, and is no better than guessing one value for all (rev-vdW-DF2 was 50% off, and misses). The worst was four times too high, in a perfect layer that left its fragments no free site, and 3 more layers gave no value. The 10 chances that a precursor reacts at a collision were 4.2 decades off, too high in 8, which misses, and is no better than guessing one value for all (rev-vdW-DF2 was 4.0 decades off, too high in 8, and misses). About half of those references are our estimates from the dose that saturates a face, whereas the calculation is for its best site. The 12 chances that H₂ or CH₄ reacts at a collision with a metal were 1.6 decades off, too high in 12, which passes (rev-vdW-DF2 was 1.0 decades off, too high in 10, and passes). The 43 full layers' densities were 27% off, which misses. On metals the outcome was right for 42 of 43 molecules that react on heating, and 18 of 27 that leave whole, which misses. Another 5 of its slowest cases hadn't ended. No rate was checked for a precursor of Mo, Ru or Hf, on a native oxide, or for any precursor on a layer. The SiO₂ slab isn't in its lowest form. The values here count from the slab as it was prepared, unless they say otherwise.", "definitions": "Energies are electronic ones, in eV, with no zero-point term. A binding energy, a top and a reaction energy count from the surface and the molecule apart, and are negative where they lie lower. A reaction's top is its highest saddle, or what stands in for one, and its products may lie higher still. Its barrier is that top above the whole molecule's bound state, as it's given. No barrier was searched between that state and the gas or a path's start, so the desorption barrier is taken as the binding's size. A reaction's values are those of the site where its path was followed, and its product may lie lower at another. A table of the fastest reaction's rates takes each method's own fastest at each temperature. A star marks what is bound to the surface, and ·H a molecule or ligand that has taken up a hydrogen.", "rates": {"about": "Rates are by transition-state theory, from each named method's energies on r²SCAN+rVV10's structures, with a value for each temperature. The spread is the range of the methods' logarithms. rev-vdW-DF2 and optB88-vdW are close kin, so their agreement shows little. Gases are ideal, with their translation, rigid rotation, symmetry number and spin. Calculated vibrations are r²SCAN+rVV10's harmonic ones, of the whole molecule and of the surface's light atoms that it engages. A small imaginary one counts as real, and any under 50 cm⁻¹ is raised to that. Estimated vibrations come from a rule of ours, which turns a gas's rigid motions into soft vibrations and is fitted to calculated ones, so their prefactors are only typical ones. On 919 calculated states, most of them outside that fit, it misses the free energy's thermal part by 12% on average (about 13-fold in a rate at 280 °C), and by far more with bulky ligands, so it's shifted to match a like calculated state where there is one. Every site is taken to cover 0.2 nm², to match the calculated one, to ignore its neighbours and to trap each molecule that strikes it while it's empty. Desorption follows from that by detailed balance. “At once” marks a constant over kT/h, about 10¹³ s⁻¹, where this theory fails and no spread is given. A reaction's rate is how fast an unreacted site is converted for good, if that were its only reaction. A product can fall back until its by-product leaves, or until a further step uses it up, which is assumed to take a second. Only the time that a site spends unreacted is counted, so a rate can exceed that step's. The rate includes the wait for a molecule, so it can't exceed the collisions, and methods that all reach that limit may still differ on the barrier. Tunnelling, other conformers and a weakly bound molecule's free gliding are left out, so the spread isn't the whole error. These are single steps on an ideal face, and not rates of growth.", "celsius": [400, 500, 600], "pressures_Pa": {"precursor": 10}}, "surfaces": {"H-terminated Si(110)": {"is": "Si(110), with one H on each top Si atom", "slab's_band_edges_from_the_vacuum_eV": {"r²SCAN+rVV10": {"highest_filled": -5.3, "lowest_empty": -3.23}, "HSE06-D3(BJ)": {"highest_filled": -5.52, "lowest_empty": -3.02}}}, "SiO₂": {"is": "amorphous SiO₂ with 4.1 OH per nm²", "note": "This is one patch of 1.5 nm² of one glass, whose sites differ from each other and from other patches'. It has strained small rings, and hollows about 5 Å deep.", "slab's_band_edges_from_the_vacuum_eV": {"r²SCAN+rVV10": {"highest_filled": -8.15, "lowest_empty": -1.93}, "HSE06-D3(BJ)": {"highest_filled": -9.09, "lowest_empty": -1.75}}}}, "precursor_on_the_clean_surfaces": {"H-terminated Si(110)": {"cell": "1.25 nm², 84 atoms before the gas, 2×2 k-points and 510 eV", "whole_molecule": {"held_by": "no bond or hydrogen bond, going by distances", "shortest_distances_Å": {"its Si to the face's H": 2.99}, "binding_energy_eV": {"r²SCAN+rVV10": -0.21, "rev-vdW-DF2": -0.22, "optB88-vdW": -0.29, "HSE06-D3(BJ)": -0.29, "ωB97M-V": -0.27, "spread": "0.08 eV (38%)"}, "vibrations": "calculated", "desorption": {"log10_rate_constant_per_second": {"r²SCAN+rVV10": ["at once", "at once", "at once"], "rev-vdW-DF2": ["at once", "at once", "at once"], "optB88-vdW": ["at once", "at once", "at once"], "HSE06-D3(BJ)": ["at once", "at once", "at once"], "ωB97M-V": ["at once", "at once", "at once"]}}}, "fastest_reaction_by_r²SCAN+rVV10_at_500_C": {"equation": "Si–H* + SiH₃Cl → Si–Cl* + SiH₄", "sort": "a swap of its Cl for the hydrogen of the face's Si–H", "lengths_at_its_top_Å": {"Si–H, parting": 1.73, "Si–Cl, forming": 2.52, "Si–H, forming": 1.63}, "barrier_eV": {"r²SCAN+rVV10": 1.88, "rev-vdW-DF2": 1.75, "optB88-vdW": 1.79, "HSE06-D3(BJ)": 1.84, "ωB97M-V": 2.04, "spread": "0.29 eV (15%)"}, "top_eV": {"r²SCAN+rVV10": 1.67, "rev-vdW-DF2": 1.54, "optB88-vdW": 1.5, "HSE06-D3(BJ)": 1.55, "ωB97M-V": 1.77, "spread": "0.27 eV (16%)"}, "reaction_energy_with_the_by_product_in_the_gas_eV": {"r²SCAN+rVV10": -0.04, "rev-vdW-DF2": -0.08, "optB88-vdW": -0.11, "HSE06-D3(BJ)": -0.09, "ωB97M-V": -0.06, "spread": "0.07 eV"}, "desorption_barrier_of_the_by_product_eV": {"r²SCAN+rVV10": 0.12, "rev-vdW-DF2": 0.12, "optB88-vdW": 0.18, "HSE06-D3(BJ)": 0.18, "ωB97M-V": 0.15, "spread": "0.06 eV (50%)"}, "vibrations": "calculated", "log10_prefactor_per_second_at_500_C": 11.4}, "log10_rate_of_the_fastest_reaction_per_site_per_second": {"r²SCAN+rVV10": [-12.0, -10.3, -8.9], "rev-vdW-DF2": [-11.0, -9.4, -8.2], "optB88-vdW": [-10.7, -9.2, -8.0], "HSE06-D3(BJ)": [-11.1, -9.5, -8.3], "ωB97M-V": [-12.8, -11.0, -9.6], "spread": [2.1, 1.8, 1.6]}, "other_reactions": [{"equation": "Si–H* + SiH₃Cl → Si–SiH₂Cl* + H₂", "r²SCAN+rVV10": {"top_eV": 1.92, "reaction_energy_with_the_by_product_in_the_gas_eV": -0.14}}, {"equation": "Si–H* + SiH₃Cl → Si–SiH₃* + HCl", "r²SCAN+rVV10": {"top_eV": 2.03, "reaction_energy_with_the_by_product_in_the_gas_eV": 0.72}}]}, "SiO₂": {"cell": "1.45 nm², 101 atoms before the gas, 1×1 k-points and 540 eV", "whole_molecule": {"held_by": "no bond or hydrogen bond, going by distances", "shortest_distances_Å": {"its Si to the face's O": 3.05}, "bader_charge_of_the_bound_molecule_e": 0.01, "binding_energy_eV": {"r²SCAN+rVV10": -0.55, "rev-vdW-DF2": -0.52, "optB88-vdW": -0.67, "HSE06-D3(BJ)": -0.64, "ωB97M-V": -0.6, "spread": "0.15 eV (27%)"}, "vibrations": "calculated", "desorption": {"log10_prefactor_per_second_at_500_C": 14.8, "log10_rate_constant_per_second": {"r²SCAN+rVV10": [11.9, 12.3, 12.6], "rev-vdW-DF2": [12.1, 12.5, 12.7], "optB88-vdW": [11.0, 11.5, 11.8], "HSE06-D3(BJ)": [11.2, 11.7, 12.0], "ωB97M-V": [11.5, 12.0, 12.3], "spread": [1.1, 1.0, 0.9]}}}, "fastest_reaction_by_r²SCAN+rVV10_at_500_C": {"equation": "O–H* + SiH₃Cl → O–SiH₃* + HCl", "sort": "exchange of its Cl with the face's O–H", "lengths_at_its_top_Å": {"O–H, parting": 0.97, "Si–Cl, parting": 2.35, "H–Cl, forming": 2.31, "Si–O, forming": 1.98}, "barrier_eV": {"r²SCAN+rVV10": 0.95, "rev-vdW-DF2": 1.01, "optB88-vdW": 1.08, "HSE06-D3(BJ)": 1.09, "ωB97M-V": 1.04, "spread": "0.14 eV (15%)"}, "top_eV": {"r²SCAN+rVV10": 0.4, "rev-vdW-DF2": 0.49, "optB88-vdW": 0.41, "HSE06-D3(BJ)": 0.44, "ωB97M-V": 0.44, "spread": "0.09 eV (22%)"}, "reaction_energy_with_the_by_product_in_the_gas_eV": {"r²SCAN+rVV10": -0.09, "rev-vdW-DF2": -0.05, "optB88-vdW": -0.13, "HSE06-D3(BJ)": -0.1, "ωB97M-V": -0.13, "spread": "0.08 eV"}, "desorption_barrier_of_the_by_product_eV": {"r²SCAN+rVV10": 0.43, "rev-vdW-DF2": 0.39, "optB88-vdW": 0.43, "HSE06-D3(BJ)": 0.42, "ωB97M-V": 0.35, "spread": "0.08 eV (19%)"}, "vibrations": "calculated", "log10_prefactor_per_second_at_500_C": 11.3}, "log10_rate_of_the_fastest_reaction_per_site_per_second": {"r²SCAN+rVV10": [-3.4, -2.8, -2.4], "rev-vdW-DF2": [-4.0, -3.4, -2.9], "optB88-vdW": [-3.4, -2.9, -2.4], "HSE06-D3(BJ)": [-3.7, -3.1, -2.7], "ωB97M-V": [-3.7, -3.1, -2.7], "spread": [0.6, 0.6, 0.5]}, "other_reactions": [{"equation": "O–H* + SiH₃Cl → O–SiH₂Cl* + H₂", "r²SCAN+rVV10": {"top_eV": 0.61, "reaction_energy_with_the_by_product_in_the_gas_eV": -0.93, "the_same_with_the_product_settled_to_a_lower_form_which_the_rates_do_not_use_eV": -1.14}}]}}, "comparison": {"about": "These are calculated steps on ideal slabs, and no forecast of whether or where a film grows, even where the methods agree. A rule that we built on such steps called 22 of 50 published cases of selective deposition rightly (44%), where always saying “no selectivity” gets 25. What follows comes from the same states as the rates above. The precursor's uptake is how often an empty site gains it for at least a second. Where the bound molecule stays that long, every collision is assumed to count, less any that a calculated saddle before that state turns back. Otherwise it's the collisions times the chance of its likeliest reaction that leaves its central atom there. It has a range where a product can fall back or carry that atom off, or where the whole molecule, if it ignored its neighbours, would fill most sites but leaves within a second, as the further step that uses that state up takes a second or no time. Where r²SCAN+rVV10 has a by-product leave within that second, its calculated exit is the further step, and gives no range.", "log10_of_the_precursor's_uptake_on_H-terminated Si(110)_over_that_on_SiO₂": {"r²SCAN+rVV10": ["-10.1 to -8.6", "-8.7 to -7.4", "-7.6 to -6.5"], "rev-vdW-DF2": ["-9.1 to -7.0", "-7.8 to -6.0", "-6.8 to -5.3"], "optB88-vdW": ["-10.2 to -7.3", "-8.8 to -6.3", "-7.7 to -5.5"], "HSE06-D3(BJ)": ["-8.9 to -7.4", "-7.6 to -6.4", "-6.7 to -5.6"], "ωB97M-V": ["-12.3 to -9.1", "-10.6 to -7.9", "-9.3 to -6.9"], "spread": [3.4, 3.0, 2.6]}, "at_500_C": "By r²SCAN+rVV10, on H-terminated Si(110) the precursor is taken up by reacting (Si–H* + SiH₃Cl → Si–SiH₂Cl* + H₂), at under 10^-10 s⁻¹. On H-terminated Si(110) every H is taken to stay, but some may leave as H₂ at this temperature, and the uptake at the freed atoms, which is left out, could be far faster and so overturn any lead of the other face's. On SiO₂ the precursor is taken up by reacting (O–H* + SiH₃Cl → O–SiH₃* + HCl), at about 10^-3 s⁻¹. Its calculated uptake is at least tenfold faster on SiO₂ by all 5 methods."}, "run_times": {"about": "Measured hours of all the calculations that this pair draws on, most of which other records share. A card is a GPU.", "programs": ["dft", "dft", "PET-MAD-S 1.6.0", "simple-dftd3 1.7"], "r²SCAN+rVV10": {"core_hours": 96.46}, "rev-vdW-DF2": {"core_hours": 8.93}, "optB88-vdW": {"core_hours": 8.5}, "HSE06-D3(BJ)": {"core_hours": 41.74}, "ωB97M-V": {"core_hours": 144.14, "card_hours": 0.01}, "searches, and other runs": {"core_hours": 94.34, "card_hours": 0.13}}}